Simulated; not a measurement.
{"formula": "Ba8SrAu6", "space_group": "R-3", "property": "relaxed structure and formation energy", "method": {"name": "r²SCAN+rVV10", "program": "dft", "known_error": "On layered crystals in our tests, it missed measured formation enthalpies by 0.08 eV per atom and volumes by 1.9% on average. Its competing phases and elements may have used any of our builds. Put on one zero, their energies agreed within 0.13 meV per atom in nine of ten, but about one magnetic run in fifty ended in another state."}, "notes": ["A learned potential took the relaxation's first steps, and DFT finished it. No distortion of lower symmetry was looked for, except any that an order of spins or orbitals brings, so the crystal may be unstable against one.", "The values with spin–orbit coupling rest on a further run, with no atom moved. All the others leave it out.", "The hull is built from a list of measured and predicted phases of these elements, in the same method. Most of those were relaxed by a learned potential and then loosely by DFT, which in a few left the potential's cell as it was.", "In our tests the cohesive energies of 22 transition metals missed by 0.4 eV per atom on average, and a compound carries its elements' errors in proportion.", "The states at the Fermi level are averaged over about 0.1 eV.", "A label such as Ba1 counts that element's sites, in the structure's order.", "The formation energy is relative to bcc Ba, fcc Sr (ferromagnetic in r²SCAN+rVV10, unlike the real metal; the moments lower that metal by about 8 meV per Sr atom) and fcc Au.", "Our list of phases has no other structure of this formula, so none was compared."], "values": {"formation_energy_eV_per_atom": -0.579, "energy_above_hull_meV_per_atom": 53, "cohesive_energy_eV_per_atom": 3.42, "band_gap_eV": 0.0, "states_at_fermi_level_per_eV_per_atom": 0.56, "unenhanced_sommerfeld_coefficient_mJ_per_K2_per_mol_of_atoms": 1.32, "density_g_per_cm3": 6.17, "volume_Å3_per_atom": 42.5, "magnetic_order": "none", "formation_energy_with_spin_orbit_eV_per_atom": -0.571, "band_gap_with_spin_orbit_eV": 0.0, "states_at_fermi_level_with_spin_orbit_per_eV_per_atom": 0.54, "dimensions_of_bonding": 2, "is_polar": false, "nearest_neighbours_Å": {"Ba–Au": 3.21, "Sr–Au": 3.25}, "neighbours": {"Ba1": "6 Au at 3.31 Å [octahedron]", "Ba2": "3 Au (2 at 3.21 and 1 at 3.26 Å)", "Sr": "6 Au at 3.25 Å [octahedron]", "Au": "5 Ba (2 at 3.21, 1 at 3.26 and 2 at 3.31 Å) and 1 Sr at 3.25 Å"}, "lowest_mixture_of_other_formulas": [{"formula": "Ba3Au2", "space_group": "R-3", "share_of_atoms": 0.787, "formation_energy_eV_per_atom": -0.629, "structure_is_from": "the Materials Project"}, {"formula": "Ba2Sr3Au4", "space_group": "P2_1/c", "share_of_atoms": 0.192, "formation_energy_eV_per_atom": -0.716, "structure_is_from": "Alexandria"}, {"formula": "Ba13Sr2", "space_group": "P-1", "share_of_atoms": 0.021, "formation_energy_eV_per_atom": -0.021, "structure_is_from": "Alexandria"}], "energy_above_that_mixture_meV_per_atom": 53}, "structure": {"cell": {"a": 8.092, "c": 33.727}, "sites": [["Ba", "6c", 0, 0, 0.3334], ["Ba", "18f", 0, 0.3345, 0.8919], ["Sr", "3a", 0, 0, 0], ["Au", "18f", 0, 0.3269, 0.0558]], "relaxed_in": "r²SCAN+rVV10", "before_relaxation": {"source": "a calculated one from the Alexandria database", "space_group": "R-3", "cell": {"a": 8.258, "c": 33.898}, "sites": [["Ba", "6c", 0, 0, 0.3333], ["Ba", "18f", 0.0001, 0.3351, 0.8911], ["Sr", "3a", 0, 0, 0], ["Au", "18f", 0.0001, 0.3267, 0.0567]]}}, "notes_on_the_results": {"notes": ["The strongest bonds, judged by their lengths, form layers, and the shortest contact between those is Ba–Ba at 4.78 Å.", "The relaxed crystal is itself among the listed phases, one from Alexandria.", "No lower state came from starting with parallel spins. The relaxation ended with a net 0.23 μB in its cell of 15 atoms, which counts as only a trace, so the final run had no spin."]}, "run_times": {"relaxation_and_ground_state": ["The learned potential PET-MAD, first guess at the structure, which DFT may not use (15 atoms): 14 s on 4 vCPUs (AMD EPYC).", "r²SCAN+rVV10 single point, 4 runs (15 atoms): from 7 s (81 k-points, light settings) to 24 s (81 k-points, spin-polarised, light settings) on 16 vCPUs, summing to 62 s.", "r²SCAN+rVV10 relaxation, 2 runs (15 atoms): 20 s (196 k-points, 4 steps) and 1.9 min (81 k-points, spin-polarised, 5 steps) on 16 vCPUs.", "r²SCAN+rVV10 single point with band energies (15 atoms, 81 k-points, bands at 68 k-points): 37 s on 16 vCPUs (Intel Xeon).", "r²SCAN+rVV10 single point with density of states (15 atoms, 32 k-points, 256-point k-mesh for the density of states): 11 s on 16 vCPUs (AMD EPYC).", "r²SCAN+rVV10+SOC single point with density of states (15 atoms, 32 k-points, 256-point k-mesh for the density of states): 69 s on 16 vCPUs (Intel Xeon).", "Together these used 84 vCPU-minutes."]}}